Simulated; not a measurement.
{"formula": "Gd2Pt", "space_group": "Pnma", "property": "orbital make-up of the electronic states", "method": {"name": "r²SCAN, with Löwdin's projections of the states", "program": "our DFT code", "known_error": "In our tests on 61 crystals, our DFT code and VASP agreed within 0.05 eV on a centre and 1 point on a share nine times in ten, but another choice of orbitals often changes a share by 10 to 60% of itself, and typically moves a centre by 0.1 eV, or by 0.3 for an early metal's d and 0.7 for a metal's p."}, "notes": ["Our DFT code projects the states on free atoms' orbitals, made orthogonal by Löwdin's method, and our own script averages over energy, so counts and shares are approximate.", "A shell's centre is the mean energy of the middle 80% of its filled states, over all its element's atoms, and its marks are the means around their 10% and 90% points. Its count includes its share of the bonds, so a formally empty shell has one too.", "r²SCAN puts Gd's filled 4f states about 3 eV too high, and its empty ones too low.", "Energies are from the Fermi level, and states are counted down to −12 eV, or −17 for Gd 5d. A shell may have gaps between its marks, so its centre is a mean and needn't be a level. Weight in a distant band can pull a mark far out, and the centre too.", "Densities of states are of both spins, and are converged to about 5%, except beside narrow peaks and in dips. Those at the Fermi level are averaged over about 0.1 eV, so beside a steep edge they take in its tail.", "The rest of the states lies in shells that aren't named, such as most elements' outer s, or in no orbital, as between the atoms. Most metals' empty p shells aren't projected on, so their neighbours' counts and shares take in part of that weight.", "The d shell of Gd is wide enough to take in part of the neighbours' states, so its weight in the filled states and at the Fermi level can be too high.", "These states are calculated without spin–orbit coupling, which would split Gd 4f and Pt 5d.", "The remaining notes are on the crystal's structure and ground state.", "r²SCAN can choose the wrong magnetic order in a metal."], "caution": "The crystal's structure or ground state is in some doubt; see the notes after the results.", "values": {"filled_shells": {"Gd 5d": {"electrons_per_atom": 2.1, "centre_eV": -2.09, "lower_mark_eV": -4.2, "upper_mark_eV": -0.2}, "Gd 4f": {"electrons_per_atom": 7.0, "centre_eV": -5.56, "lower_mark_eV": -5.7, "upper_mark_eV": -5.4}, "Pt 5d": {"electrons_per_atom": 8.9, "centre_eV": -3.61, "lower_mark_eV": -4.1, "upper_mark_eV": -3.2}}, "states_at_the_fermi_level_per_eV_per_atom": 0.85, "mean_states_per_eV_per_atom_in_ranges_from_the_fermi_level": {"−1.5 to 0 eV": 0.69, "−0.3 to 0 eV": 0.87, "0 to 0.3 eV": 0.72, "0 to 1.5 eV": 1.99}, "shares_at_the_fermi_level_percent": {"Gd 5d": 72, "Pt 5d": 6, "Gd 4f": 3, "the rest": 19}, "states_at_the_fermi_level_per_eV_per_atom_of_its_element": {"Gd 5d": 0.92, "Gd 4f": 0.044, "Pt 5d": 0.15}}, "structure": {"cell": {"a": 7.17, "b": 4.851, "c": 8.87}, "sites": [["Gd", "4c", 0.0086, 0.25, 0.1671], ["Gd", "4c", 0.1453, 0.25, 0.5855], ["Pt", "4c", 0.2443, 0.25, 0.9079]], "relaxed_in": "r²SCAN", "starting_structure": "a measured one from the Crystallography Open Database"}, "ground_state": {"method": "r²SCAN", "program": "our DFT code", "energy_above_hull_meV_per_atom": 10, "magnetic_order": "ferromagnetic", "kind_of_order_is_decided_in_this_method": false}, "notes_on_the_results": {"notes": ["Within 1.5 eV of the Fermi level the density of states, per eV and atom and averaged over about 0.1 eV, is highest (8.66) at +1.45 eV. Within 1.5 eV of the Fermi level it is lowest (0.44) at the lower end of that range.", "The remaining notes are on the crystal's structure and ground state.", "The magnetic order is undecided, since the lowest states are too close to rank with confidence."]}, "run_times": {"this_property": ["Our DFT code, r²SCAN single point with density of states (12 atoms, 160 k-points, 1,008-point k-mesh for the density of states, spin-polarised): 2.5 min on 16 vCPUs (AMD EPYC)."]}}